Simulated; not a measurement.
{"formula": "In2Te3", "space_group": "P-3m1", "property": "optical response and colour of a metal", "method": {"name": "r²SCAN+rVV10", "program": "dft", "known_error": "In our tests on 21 metals, its reflectance near 633 nm missed the measured one by 4 percentage points in the median, but by 19 to 28 in copper, TiN and AuAl₂, and in an earlier test by 38 in VN."}, "notes": ["The spectrum is that of independent particles, without local fields or spin–orbit coupling. The free electrons' damping isn't calculated, but taken as 0.1 eV. The transitions between bands are smeared by 0.1 eV, and their lifetimes, which would smooth peaks and dips, are left out.", "A reflectance is a flat surface's at normal incidence, and the colour is that of its mirror reflection in daylight. They and ε are means over polarisations. The film is free-standing and has that mean ε, and the sunlight is AM1.5G. The sphere is far smaller than the wavelength, and a value for a range is a mean over photon energy. The dip is the lowest clear local minimum from 390 to 750 nm, and its place is only rough.", "Local fields would change ε most for light polarised perpendicular to its layers.", "The lowest plasmon is taken as the first energy at which ε₁ rises through zero with an ε₂ under 2, or under 5 if that zero is sharp. The strongest peak of energy loss can lie far higher. Over 8 eV ε₁ often grazes zero, so the plasmon can be many eV wide, and another zero could have counted. Its energy hasn't been tested against measurement."], "caution": "The crystal's structure or ground state is in some doubt; see the notes after the results.", "structure": {"cell": {"a": 4.254, "c": 10.039}, "sites": [["In", "2d", "1/3", "2/3", 0.1958], ["Te", "1a", 0, 0, 0], ["Te", "2d", "1/3", "2/3", 0.6558]], "relaxed_in": "r²SCAN+rVV10", "starting_structure": "a calculated one from the Alexandria database"}, "values": {"unscreened_plasma_energy_of_free_electrons_eV": 2.74, "least_unscreened_plasma_energy_over_polarisations_eV": 2.54, "polarisation_of_plasmon_and_onset": "along c", "lowest_plasmon_eV": 14.68, "interband_onset_eV": null, "reflectance_percent": {"450 nm": 46, "550 nm": 45, "633 nm": 40, "650 nm": 39}, "permittivity_at_633_nm": {"ε1": 17, "ε2": 7.8}, "dip_in_reflectance": {"wavelength_nm": 400, "reflectance_percent": 40}, "interband_ε2": {"0.5 eV": 8.0, "0.75 eV": 4.0, "1 eV": 2.5, "1.25 eV": 2.7, "1.5 eV": 3.3, "2 eV": 8.4, "3 eV": 13, "5 eV": 9.1}, "colour_CIELAB": {"L*": 72, "a*": -5, "b*": -2, "C*": 5}, "sunlight_absorbed_by_an_opaque_piece_percent": 62, "daylight_through_a_10_nm_film_percent": 28, "width_of_hyperbolic_range_eV": 0.0, "absorption_of_a_small_sphere_in_water_um2_per_um3": {"400 to 700 nm": 9.5, "700 to 1350 nm": 2.7}, "mean_interband_ε2_from_800_to_2500_nm": 3.6}, "ground_state": {"method": "r²SCAN+rVV10", "program": "dft", "energy_above_hull_meV_per_atom": 63, "magnetic_order": "none"}, "notes_on_the_results": {"notes": ["The free electrons' plasma energy is 2.74 eV (2.5 across c and 3.1 along c). The plasmon is given for light polarised along c, where the crystal conducts best. That polarisation's ε₁ first rises through zero at 0.84 eV, but with an ε₂ of 3.8 that is too damped to count as a plasmon. With such a loss a zero counts only if its width is under a fifth of its energy, and this one's width is 0.21 eV, which depends on the assumed damping. The lowest zero that is sharp, or has little loss, is the plasmon at 14.68 eV.", "Up to 8 eV, the mean ε₂ of the transitions between bands has local peaks of 18 at 2.5 eV, 14 at 3.4 eV and 15 at 4.4 eV. For light polarised along c, the ε₂ of the transitions between bands is already over 1 at 0.3 eV, the lowest energy that is looked at, so no onset is given. A clear window, in which it stays under 1 just above the plasmon, is looked for only where the plasmon lies under 5 eV.", "At 633 nm, depending on the polarisation, it reflects 38% across c and 43% along c, a contrast of 5 points.", "Between 0.5 and 5 eV, a small sphere of it in water absorbs with its most prominent peak at 0.77 eV, where its cross-section for each volume is 13 μm² per μm³ and ε is −3.0 + 4.6i for the polarisation that absorbs most. By 5 eV that cross-section has risen further, to 60. The sphere's plasmon needs ε₁ near −3.5 and a small ε₂.", "From 4.25 eV to 4.70 eV, ε₁ is negative for one polarisation and positive for another, and that is the widest of several such stretches. But to count as hyperbolic it has to be larger in size than ε₂ in both, and no such range is 0.05 eV wide. Within that stretch it comes nearest at 4.50 eV, where ε is −3.7 + 14i across c and 4.0 + 15i along c.", "The remaining notes are on the crystal's structure and ground state.", "The crystal lies 63 meV per atom above another structure of this formula, one from our own calculations in space group Cc."]}, "run_times": {"this_property": ["r²SCAN+rVV10 single point with independent-particle optics (5 atoms, 500 k-points, 81 bands, k·p interpolation between the k-points): 66 s on 4 vCPUs (Intel Xeon)."]}}